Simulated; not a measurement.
{"formula": "Bi2CuF12", "space_group": "P-1", "property": "Bader charges", "method": {"name": "r²SCAN+U+rVV10 (U = 3 eV on Cu), with Bader's analysis of the density", "program": "our DFT code", "known_error": "In our tests on over 100 crystals, our DFT code's and VASP's mean charges of an element differed by 0.01 e in the median, and by about 0.3 e at most, in perchlorates, where our DFT code's match a calculation with all the electrons."}, "notes": ["Sites are numbered by element in the order of the structure's list, and are given only where an element's atoms differ by 0.05 e or more.", "A Bader charge is not an oxidation state: in a salt it's usually smaller, and in an alloy it also counts how the atoms share the space.", "Our own script averages the atoms' charges, and gives any maximum of the density on a bond between two like atoms of a non-metal or metalloid to those atoms.", "The values leave out spin–orbit coupling.", "The remaining notes are on the crystal's structure and ground state.", "In our tests on five chlorides and bromides, the gap in r²SCAN with a U was up to 1.5 eV too narrow. We have tested no fluoride, whose gap may be several eV too narrow.", "r²SCAN+U+rVV10 can choose the wrong magnetic order, or give one to a crystal that really has none.", "Where Cu is beyond divalent, the gap and the moments can be false: r²SCAN with a U gave both to LaCuO₃, whose films are paramagnetic metals (Wang et al., arXiv:2504.07369, 2025)."], "structure": {"cell": {"a": 4.961, "b": 5.4, "c": 8.631, "alpha": 74.76, "beta": 89.17, "gamma": 63.81}, "sites": [["Bi", "2i", 0.22, 0.5183, 0.7249], ["Cu", "1a", 0, 0, 0], ["F", "2i", 0.1911, 0.243, 0.9422], ["F", "2i", 0.1843, 0.2489, 0.6201], ["F", "2i", 0.2182, 0.2468, 0.2815], ["F", "2i", 0.266, 0.7427, 0.875], ["F", "2i", 0.3024, 0.7584, 0.5354], ["F", "2i", 0.3323, 0.735, 0.2042]], "relaxed_in": "r²SCAN+U+rVV10 (U = 3 eV on Cu)", "starting_structure": "a guess, made by putting other elements into another crystal's structure, and relaxing or resizing it with learned potentials"}, "values": {"mean_charges_e": {"Bi": 3.0, "Cu": 1.52, "F": -0.63}, "charges_of_unlike_sites_e": {"F1": -0.67, "F2": -0.6, "F3": -0.59, "F4": -0.66, "F5": -0.58, "F6": -0.66}, "mean_basin_volumes_Å3": {"Bi": 11.8, "Cu": 8.6, "F": 13.9}}, "ground_state": {"method": "r²SCAN+U+rVV10", "program": "our DFT code", "energy_above_hull_meV_per_atom": 0, "magnetic_order": "antiferromagnetic"}, "run_times": {"this_property": ["Our DFT code, r²SCAN+U+rVV10 single point with Bader charges (30 atoms, 128 k-points, spin-polarised): 3.1 min on 16 vCPUs (AMD EPYC)."]}}